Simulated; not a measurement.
{"formula": "TiTcRhSn", "space_group": "F-43m", "property": "relaxed structure and formation energy", "method": {"name": "r²SCAN", "program": "dft", "known_error": "On alloys and other crystals with few anions or none in our tests, it missed measured formation enthalpies by 0.05 eV per atom and volumes by 1.5% on average. Its competing phases and elements may have used any of our builds. Put on one zero, their energies agreed within 0.13 meV per atom in nine of ten, but about one magnetic run in fifty ended in another state."}, "notes": ["A learned potential took the relaxation's first steps, and DFT finished it. No distortion of lower symmetry was looked for, except any that an order of spins or orbitals brings, so the crystal may be unstable against one.", "The values with spin–orbit coupling rest on a further run, with no atom moved. All the others leave it out.", "The hull is built from a list of measured and predicted phases of these elements, in the same method. Most of those were relaxed by a learned potential and then loosely by DFT, which in a few left the potential's cell as it was.", "In our tests the cohesive energies of 22 transition metals missed by 0.4 eV per atom on average, and a compound carries its elements' errors in proportion.", "The density takes Tc's mass number as 98.", "Our list of phases has no other structure of this formula, so none was compared.", "r²SCAN puts grey tin, the reference for Sn, about 0.1 eV per atom too far below white tin, the metal (against the real difference in Mehl et al., arXiv:2010.07168). So a metal's formation energy can be about 0.1 eV too high for each Sn atom, as our fit to measured intermetallics also finds, with a wide scatter. That changes its energy above the hull only where elemental Sn is a competing phase.", "Technetium has no stable isotope, so this crystal is radioactive."], "caution": "Some of these results are doubtful; see the notes after them.", "values": {"formation_energy_eV_per_atom": -0.629, "energy_above_hull_meV_per_atom": 0, "cohesive_energy_eV_per_atom": 5.54, "band_gap_eV": 0.0, "states_at_fermi_level_per_eV_per_atom": 0.03, "unenhanced_sommerfeld_coefficient_mJ_per_K2_per_mol_of_atoms": 0.06, "density_g_per_cm3": 9.8, "volume_Å3_per_atom": 15.56, "magnetic_order": "none", "formation_energy_with_spin_orbit_eV_per_atom": -0.625, "band_gap_with_spin_orbit_eV": 0.0, "states_at_fermi_level_with_spin_orbit_per_eV_per_atom": 0.03, "dimensions_of_bonding": 3, "is_polar": false, "nearest_neighbours_Å": {"Tc–Sn": 2.72, "Ti–Rh": 2.72, "Ti–Tc": 2.72}, "neighbours": {"Ti": "4 Tc at 2.72 Å, 4 Rh at 2.72 Å and 6 Sn at 3.15 Å", "Tc": "4 Sn at 2.72 Å, 4 Ti at 2.72 Å and 6 Rh at 3.15 Å", "Rh": "4 Ti at 2.72 Å, 4 Sn at 2.72 Å and 6 Tc at 3.15 Å", "Sn": "4 Tc at 2.72 Å, 4 Rh at 2.72 Å and 6 Ti at 3.15 Å"}, "lowest_mixture_of_other_formulas": [{"formula": "Ti2Tc3", "space_group": "I4/mmm", "share_of_atoms": 0.417, "formation_energy_eV_per_atom": -0.505, "structure_is_by_analogy": true}, {"formula": "Rh2TiSn", "space_group": "I4/mmm", "share_of_atoms": 0.333, "formation_energy_eV_per_atom": -0.783, "structure_is_from": "OQMD"}, {"formula": "RhSn2", "space_group": "Fm-3m", "share_of_atoms": 0.25, "formation_energy_eV_per_atom": -0.407, "structure_is_by_analogy": true}], "energy_above_that_mixture_meV_per_atom": -56}, "structure": {"cell": {"a": 6.291}, "sites": [["Ti", "4a", 0, 0, 0], ["Tc", "4c", 0.25, 0.25, 0.25], ["Rh", "4d", 0.75, 0.75, 0.75], ["Sn", "4b", 0.5, 0.5, 0.5]], "relaxed_in": "r²SCAN", "before_relaxation": {"source": "a calculated one from the Open Quantum Materials Database", "space_group": "F-43m", "cell": {"a": 6.326}, "sites": [["Ti", "4a", 0, 0, 0], ["Tc", "4c", 0.25, 0.25, 0.25], ["Rh", "4d", 0.75, 0.75, 0.75], ["Sn", "4b", 0.5, 0.5, 0.5]]}}, "notes_on_the_results": {"notes": ["The states at the Fermi level are averaged over about 0.1 eV. Its bands overlap so little that this average may be what gives it most of them, so they and the Sommerfeld coefficient are only rough.", "The formation energy is relative to ω-Ti (lower in r²SCAN than its usual form), hcp Tc, fcc Rh and grey Sn.", "No lower state came from starting with parallel spins.", "Any gap is under 0.05 eV, as the valence and conduction bands touch or nearly do. They are at most 0.03 eV apart.", "With spin–orbit coupling any gap is at most 0.04 eV.", "Its bands, in r²SCAN, touch or overlap only slightly, and that functional can close a real gap."]}, "run_times": {"relaxation_and_ground_state": ["The learned potential PET-MAD, first guess at the structure, which DFT may not use (4 atoms): 21 s on 4 vCPUs (AMD EPYC).", "r²SCAN single point, 4 runs (4 atoms): from 5 s (5×5×5 k-mesh, spin-polarised) to 10 s (8×8×8 k-mesh, spin-polarised, light settings) on 4 vCPUs (Intel Xeon), summing to 26 s.", "r²SCAN relaxation, 2 runs (4 atoms): 12 s (9×9×9 k-mesh, 4 steps) and 15 s (15×15×15 k-mesh, 3 steps) on 4 vCPUs (Intel Xeon).", "r²SCAN single point with band energies, 3 runs (4 atoms, 9×9×9 k-mesh): from 8 s (bands at 11 k-points) to 30 s (bands at 377 k-points) on 4 vCPUs (Intel Xeon), summing to 56 s.", "r²SCAN single point with density of states (4 atoms, 13×13×13 k-mesh): 18 s on 4 vCPUs (Intel Xeon).", "r²SCAN+SOC single point with density of states (4 atoms, 13×13×13 k-mesh): 27 s on 16 vCPUs (Intel Xeon).", "r²SCAN+SOC single point with band energies (4 atoms, 13×13×13 k-mesh, bands at 8 k-points): 23 s on 4 vCPUs (Intel Xeon).", "Together these used 19 vCPU-minutes."]}}